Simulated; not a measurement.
{"step": "MoO2F2* + H* → MoO2F* + HF*", "face": "Mo(110)", "about": "Part of a network of reactions for the thermal atomic layer deposition of Mo on itself. The slab was cut from the crystal at rev-vdW-DF2's lattice (a = 3.149 Å), and is 6.7 Å thick, with its lowest 50% of atoms held. In rev-vdW-DF2's tests of this slab with Cl, CO and an adatom, a finer k-mesh than the energies' moved an energy of adsorption by up to 0.03 eV (1.5%), a wider cell (where the site was the same) by 0.02 eV (0.8%), and more held layers by 0.02 eV (0.9%), where the percentages are of those energies' mean size. ", "method": "Plane-wave PAW DFT in our DFT code. rev-vdW-DF2 made the structures and vibrations, from starts that learned potentials proposed, and r²SCAN+rVV10, optB88-vdW and RPBE are single points on those structures. optB88-vdW is close kin to rev-vdW-DF2, so their agreement shows little, and RPBE has no dispersion, so it binds large fragments too weakly. A star marks what is adsorbed. Each fragment is alone in its cell on a clean face, where a film that grows is crowded and rough. Energies are electronic, with no zero-point energy unless they say so. The slab is Mo64, with its lowest 32 atoms held, in a cell of 1.12 nm² by 22.5 Å, with a dipole correction. Its k-mesh is 2×2 shifted for structures and 3×3 for energies, which are extrapolated from a Gaussian smearing of 0.2 eV. Each energy had a search for lower electronic states. rev-vdW-DF2's also tested for a magnet, and the other methods have spin only where it found one. Wavenumbers are with the slab held still, so by the reduced mass the stretch of a bond to one of its atoms is too low, by up to about half where that atom is much the lighter. Reactants and products are each at their lowest found, and apart, from runs that aren't among those timed here. For a metal complex that any cycle doses, a whole silane, H2, O2, O3 and N2O, that is only among the forms in which it lands from the gas. Atoms count as bonded within 1.22 times the sum of their covalent radii plus 0.1 Å, and hollows of different stacking aren't told apart.", "search": "The learned potential PET-MAD began 36 scans and 80 guesses with the bonds half made, and refined the lowest. Another learned potential climbed from 32 copies of the lowest tops. DFT tried 4 of the lowest paths, and a lower one may exist. Moves between sites and conformers are taken to be faster than the step. One calculator jumped between all these structures, which is the likely cause of any warning on its trajectory's energy.", "known_errors": ["Against 15 barriers of small molecules on Ru, Rh, Ir and NiAl, derived from measurements (three are those of functionals that match molecular beams, one of them RPBE), the mean absolute error was 0.41 eV (46% of the mean size) in rev-vdW-DF2, 0.50 (55%) in r²SCAN+rVV10, 0.35 (39%) in optB88-vdW and 0.16 (18%) in RPBE. On average rev-vdW-DF2 put the 7 from the gas 0.56 eV (77%) too low, the 5 splittings on the surface 0.29 eV (31%) too low and the 3 recombinations 0.28 eV (22%) too high. In rev-vdW-DF2, 29 differences between them of over 0.2 eV (0.87 on average) were 58% off, and 86% had the right sign. So rev-vdW-DF2 missed our pass mark (0.2 eV and 25%, with differences under 50% off and 85% right in sign). RPBE met it. Trends between faces are barely tested. No measured case had a halogen, a precursor or a large ligand, or was on Mo or a silicide.", "In all 26 whole reactions that were checked against tabulated enthalpies (of metal halides, carbonyls and RuO₄), all four methods put the way from the gaseous precursor to the film too far uphill, by a mean 1.6 to 1.9 eV a molecule (47% to 57% of the mean size). Their spread doesn't show this error, and how it's shared among the steps is unknown.", "A random 162 steps were searched again on PET-MAD alone, about three times as hard and from another seed. In rev-vdW-DF2 its top was over 0.1 eV lower (about 14% of a typical barrier) in 24, and that much higher in 11. Only 10 of the lower ones were converged saddles that lead to the products, and those were at most 0.5 eV lower.", "As a test of the program alone, VASP made r²SCAN+rVV10 single points on the same structures for 1099 steps of smaller fragments without spin. Its barriers differed from our DFT code's by a mean 0.004 eV (0.6% of their mean size), and by at most 0.03."], "outcome": "On the lowest proposed path DFT couldn't converge this step's saddle, so the barrier is only an estimate, which may be too high or too low. The top is no stationary point: DFT relaxed it with its reacting coordinates held where PET-MAD's path was highest, and with springs on any other bond within the adsorbate that was about to part. ", "reaction_energy_eV": {"rev-vdW-DF2": 1.41, "r²SCAN+rVV10": 1.52, "optB88-vdW": 1.46, "RPBE": 1.3, "range": "0.22 eV, 15% of their mean size (0.11 eV without RPBE)", "signs": "agree"}, "in_rev-vdW-DF2": {"apart": {"MoO2F2*": "Mo to 4 Mo; O to 3 Mo (×2)", "H*": "H to 3 Mo", "MoO2F*": "Mo to 4 Mo; O to 3 Mo (×2)", "HF*": "F to 1 Mo"}, "at_the_top": {"bonds_to_the_slab_Å": {"Mo1–Mo(s)": [2.39, 2.61, 3.09, 3.29], "F3–Mo(s)": [2.14], "O4–Mo(s)": [2.08, 2.13, 2.18], "O5–Mo(s)": [2.12, 2.15, 2.25], "H6–Mo(s)": [2.12]}, "own_bonds_Å": {"Mo1–F2": 1.89, "Mo1–O4": 2.11, "Mo1–O5": 2.03}, "bader_charge_e": -2.25, "bader_charges_e": {"Mo1": 1.24, "F2": -0.63, "F3": -0.69, "O4": -1.11, "O5": -1.12, "H6": 0.06}, "work_function_eV": {"clean": 4.84, "with_it": 5.17}, "d_band_centre_of_the_bonded_atoms_when_clean_eV": -0.21, "largest_move_of_a_slab_atom_Å": 0.16, "wavenumbers_cm-1": "977i 106i 34i 79 101 124 162 203 263 306 350 353 383 439 457 525 609 627", "structure_Å": "Mo1 0.00 0.00 2.03; F2 0.46 1.13 3.48; F3 -2.67 -2.58 2.06; O4 -1.26 1.57 1.38; O5 0.84 -1.75 1.45; H6 -2.01 -1.60 1.53; Mo(s) -0.62 -2.59 0.10; Mo(s) -1.71 -0.11 0.06; Mo(s) 1.30 -0.07 0.03; Mo(s) 0.23 2.40 0.10; Mo(s) -3.41 -2.65 0.05; Mo(s) -2.58 2.52 0.08; Mo(s) 2.14 -2.70 0.06"}}, "run_times": ["a search for a fragment's poses with the learned potential PET-MAD (69 atoms): 888 s on 16 vCPUs (AMD EPYC).", "a search for a step's saddles with the learned potential PET-MAD (70 atoms): 2,501 s on 16 vCPUs (AMD EPYC).", "rev-vdW-DF2 search for a saddle and its ends in our DFT code, with the learned potential PET-MAD choosing the steps (70 atoms): 5,028 s on 16 vCPUs (AMD EPYC).", "rev-vdW-DF2 relaxation of a slab in our DFT code (64 atoms): 29 s on 16 vCPUs (AMD EPYC).", "rev-vdW-DF2 single point on a slab in our DFT code, with a search for lower electronic states, 3 runs (64 to 70 atoms): 19 to 282 s each on 16 vCPUs (AMD EPYC).", "r²SCAN+rVV10 single point on a slab in our DFT code, with a search for lower electronic states, 2 runs (64 to 70 atoms): 123 to 225 s each on 16 vCPUs (AMD EPYC).", "optB88-vdW single point on a slab in our DFT code, with a search for lower electronic states, 2 runs (64 to 70 atoms): 37 to 71 s each on 16 vCPUs (AMD EPYC).", "RPBE single point on a slab in our DFT code, with a search for lower electronic states, 2 runs (64 to 70 atoms): 32 to 49 s each on 16 vCPUs (AMD EPYC).", "searches for saddles and their ends with a learned potential, and not DFT (70 atoms): 27 s on one shared H100.", "rev-vdW-DF2 force constants of an adsorbate by finite differences in our DFT code (70 atoms): 582 s on 16 vCPUs (AMD EPYC)."]}